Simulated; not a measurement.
{"formula": "NdAlGe", "space_group": "I4_1md", "property": "sound speeds, the Debye temperature, and rough estimates of the thermal conductivity", "method": {"name": "Christoffel's equation for sound, starting from the crystal as relaxed in SCAN", "program": "VASP 6.6.1", "run_in": "SCAN", "by_quantity": ["Debye temperature, longitudinal speed of sound, transverse speed of sound: SCAN, from the elastic constants"], "in_general": "The elastic constants, from strained cells in the ground state's own method, give the speeds and the Debye temperature. Cahill's model gives the conductivity of a glass, and Slack's formula a rough one for the crystal, with no scattering calculated and the anharmonicity guessed from Poisson's ratio. In our test on 51 measured crystals, with r²SCAN's elastic constants, Slack's was typically off by a factor of 2.6, either way. The ground state's own program gives the stresses. Our own scripts fit the elastic constants to them, and apply the published formulas.", "caveats": ["Our PAW files hold the 4f electrons of Nd in the core, as those of a trivalent ion, so its 4f moments and levels are left out unless a method treats that shell by name."]}, "structure": {"cell": {"a": 4.243, "c": 14.636}, "sites": [["Nd", "4a", 0, 0, 0], ["Al", "4a", 0, 0, 0.4155], ["Ge", "4a", 0, 0, 0.5814]], "relaxed_in": "SCAN", "starting_structure": "a calculated one from the Materials Project"}, "values": {"longitudinal_sound_speed_of_a_polycrystal_in_km/s": 5.14, "shear_sound_speed_of_a_polycrystal_in_km/s": 3.08, "Debye_mean_of_the_sound_speeds_in_km/s": 3.4, "highest_sound_speed_in_any_direction_in_km/s": 5.52, "lowest_sound_speed_in_any_direction_in_km/s": 2.63, "acoustic_impedance_of_a_polycrystal_in_MRayl": 31.6, "Debye_temperature_from_the_elastic_constants_in_K": 361, "least_lattice_thermal_conductivity_at_300_K_by_Cahill's_model_in_W/(m_K)": 0.74, "lattice_thermal_conductivity_at_300_K_by_Slack's_formula_in_W/(m_K)": null}, "notes_on_the_results": {"notes": ["Sound, from the elastic constants by VASP's SCAN: in a polycrystal 5.14 km/s lengthwise and 3.08 in shear, from a bulk modulus of 84.4 GPa, a shear modulus of 58.3 GPa and a density of 6.15 g/cm³. Its acoustic impedance is 31.6 MRayl.", "The three waves' speeds in km/s are 4.68, 3.43 and 3.18 along a; 5.52, 3.18 and 3.18 along c. Over all directions they range from 2.63 to 5.52.", "Debye temperature: 361 K, from a mean speed of 3.40 km/s, which is over the single crystal's directions and weights the slowest waves most.", "Cahill's model gives 0.74 W/(m K) at 300 K for the conductivity that its lattice would have as a glass, which is roughly the least that it could have.", "In SCAN it is a metal, whose electrons carry and scatter heat, so Slack's estimate is left out."]}, "run_times": {"this_calculation": ["The learned potential PET-OMat, finite-difference Hessian to precondition DFT's relaxation, 4 runs (6 atoms): 7 to 9 s each on 4 vCPUs (AMD EPYC), summing to 32 s.", "VASP, SCAN relaxation in a fixed cell for the elastic constants, 4 runs (6 atoms, 16×16×16 k-mesh, 3 steps): 15 to 40 min each on 32 vCPUs, summing to 1.7 h.", "Together these used 55 vCPU-hours."]}}